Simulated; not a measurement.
{"formula": "Y10Al3Bi3", "space_group": "P-62m", "property": "electric field gradients and quadrupole couplings", "method": {"name": "r²SCAN", "program": "dft", "known_error": "In our tests on 74 crystals, none a known magnet or with a U, 83 quadrupole couplings lay typically 10% from the measured ones, but small ones can be far off, and in four salts with nearly degenerate d orbitals Fe's Mössbauer splittings were mostly 1.6 to 3 times too large."}, "notes": ["The gradients are for atoms at rest. Vzz is the tensor's principal value of largest size. A coupling is the size of eQVzz/h, for the isotope's tabulated quadrupole moment Q (Stone, IAEA, INDC(NDS)-0833, 2021, and for Bi arXiv:2503.19488). A site's number counts its element's sites in the structure's order. The gradients are calculated with harder PAW data than usual, which can change the gradients at elements other than Bi by about a tenth.", "Spin–orbit coupling is left out, which can move the gradients at and beside Bi. In our tests it moved some heavy elements' by next to nothing, and Bi's in Bi₂Se₃ by over half.", "The gradients are those of the magnetic state, whose order, uneven filling of the orbitals or slight distortion can give a site a gradient or an asymmetry that the structure's symmetry forbids. Where it makes a site's atoms differ, the largest is given. An NQR line leaves out the hyperfine field of that order, which would split it."], "caution": "Some of these results are doubtful; see the notes after them.", "values": {"sites": {"Y1": {"Vzz_1e21_V_per_m2": -7.18, "asymmetry": 0.82}, "Y2": {"Vzz_1e21_V_per_m2": 1.34, "asymmetry": 0.73}, "Y3": {"Vzz_1e21_V_per_m2": 1.06, "asymmetry": 0.0}, "Al": {"Vzz_1e21_V_per_m2": 2.06, "asymmetry": 0.26, "isotope": "27Al", "quadrupole_coupling_size_MHz": 7.3, "highest_NQR_line_MHz": 2.16}, "Bi": {"Vzz_1e21_V_per_m2": 24.8, "asymmetry": 0.27, "Vzz_axis": "along c", "isotope": "209Bi", "quadrupole_coupling_size_MHz": 253, "highest_NQR_line_MHz": 42.0}}}, "structure": {"cell": {"a": 8.93, "c": 6.585}, "sites": [["Y", "3f", 0.2389, 0, 0], ["Y", "3g", 0.7618, 0, 0.5], ["Y", "4h", "1/3", "2/3", 0.2378], ["Al", "3f", 0.6057, 0, 0], ["Bi", "3g", 0.3973, 0, 0.5]], "relaxed_in": "r²SCAN", "starting_structure": "a guess, made by putting other elements into another crystal's structure, and relaxing or resizing it with learned potentials"}, "ground_state": {"method": "r²SCAN", "program": "dft", "energy_above_hull_meV_per_atom": 3, "magnetic_order": "ferromagnetic", "kind_of_order_is_decided_in_this_method": false}, "notes_on_the_results": {"notes": ["By Löwdin's projections, Bi's p orbital along the axis of Vzz holds 1.22 electrons, and the two across it 1.30 each on average. These counts move charge from anions to cations, so they compare only between sites with like neighbours, and to about 0.03 electron. In our tests an imbalance of under 0.2 electron followed the gradient poorly.", "At Y1, Y2, Y3 and Al, a coarser mesh of k-points may change the gradient by up to a quarter, or by 0.04 × 10²¹ V/m² where it is small.", "Where the asymmetry is near 1, Vzz's sign and axis say little.", "The remaining notes are on the crystal's structure and ground state.", "The magnetic order is undecided, since the lowest states are too close to rank with confidence. DFT often gives a metal weak moments that the real one lacks, so this one's may not be real."]}, "run_times": {"this_property": ["r²SCAN single point with electric field gradients, 2 runs (16 atoms, spin-polarised, 800 eV cutoff): 4.3 min (288 k-points) and 6.5 min (490 k-points) on 16 vCPUs (AMD EPYC).", "r²SCAN single point (16 atoms, 288 k-points, spin-polarised): 1.9 min on 16 vCPUs (AMD EPYC).", "Together these used 3.4 vCPU-hours."]}}